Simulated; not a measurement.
{"material": "amorphous Al₆₈Ti₂₀Si₁₂ oxide", "nominal_atomic_percent": {"Al": 25.56, "O": 62.41, "Si": 4.51, "Ti": 7.52}, "how_its_cells_were_made": "The learned potential PET-MAD-S 1.6 cooled 6 melts of about 102 atoms (starting temperature 2900 to 3400 K) at 64 to 75 K/ps, with its pressure corrected to DFT's, to 45% of their starting temperature, and then to 300 K in a few ps. VASP, in r²SCAN+rVV10 without spin, then relaxed each glass's atoms and volume at 0 K. Springs kept the hot anions from pairing. So fast a quench leaves more disorder than a real glass has, and the composition may really crystallise or unmix.", "cell": "Number 5 of 6. One cell's values scatter about the glass's.", "atoms_in_the_cell": {"Al": 26, "O": 63, "Si": 5, "Ti": 7}, "structure": {"method": "A learned potential's quench, last relaxed in r²SCAN+rVV10 by our DFT code.", "cubic_cell_side_angstrom": 10.471, "positions_angstrom": {"Al": [[0.87, 3.22, 4.98], [6.68, 0.15, 1.01], [2.99, 2.14, 7.59], [9.48, 4.75, 3.02], [6.16, 1.43, 7.72], [3.98, 1.72, 2.19], [7.85, 2.87, 9.96], [4.73, 8.69, 10.27], [4.69, 4.15, 7.28], [1.35, 5.78, 3.99], [10.11, 8.79, 7.76], [4.05, 4.65, 4.76], [3.07, 7.01, 6.58], [1.64, 0.78, 10.39], [2.95, 9.86, 7.78], [9.3, 1.63, 1.62], [2.64, 1.07, 5.06], [9.04, 7.75, 10.22], [6.93, 6.3, 3.99], [1.63, 5.56, 1.26], [8.79, 9.09, 2.87], [10.3, 0.54, 4.31], [0.75, 8.48, 1.41], [1.71, 8.1, 9.41], [1.92, 8.75, 4.33], [5.32, 9.5, 6.12]], "O": [[2.47, 1.43, 1.4], [1.4, 9.03, 7.76], [6.13, 4.81, 8.06], [6.12, 9.75, 10.09], [9.79, 3.15, 2.32], [9.85, 1.97, 5.29], [5.81, 10.17, 7.69], [2.34, 4.4, 4.59], [6.74, 4.01, 0.22], [4.65, 3.21, 1.64], [10.41, 7.63, 9.15], [4.46, 8.34, 1.47], [5.32, 5.8, 0.99], [0.54, 4.95, 7.81], [3.59, 0.54, 6.53], [2.39, 1.01, 8.81], [3.34, 9.02, 9.33], [2.46, 6.62, 8.23], [5.73, 10.37, 4.64], [3.91, 1.67, 3.95], [9.45, 10.42, 7.28], [0.73, 8.62, 3.11], [1.95, 7.14, 5.15], [1.73, 7.26, 0.58], [2.99, 4.0, 7.98], [9.5, 7.84, 6.44], [7.15, 9.55, 2.3], [8.23, 7.61, 4.03], [0.26, 5.88, 2.44], [0.31, 1.8, 0.64], [9.44, 8.41, 1.31], [8.37, 9.01, 9.11], [3.52, 9.24, 3.79], [8.96, 9.78, 4.68], [6.58, 2.64, 3.31], [1.97, 2.35, 6.11], [5.21, 5.19, 3.51], [7.0, 1.67, 6.14], [7.81, 1.53, 0.73], [1.76, 4.86, 10.13], [4.96, 3.39, 5.61], [10.17, 2.5, 7.88], [6.94, 5.82, 5.65], [1.35, 10.29, 5.01], [6.96, 8.59, 6.28], [5.12, 0.45, 1.81], [8.57, 4.43, 7.15], [7.75, 5.13, 2.91], [5.56, 7.43, 9.33], [1.18, 1.95, 3.58], [9.61, 0.31, 2.66], [7.59, 6.73, 8.17], [4.77, 2.43, 7.96], [7.89, 6.53, 0.23], [1.13, 9.62, 0.11], [9.14, 4.01, 9.69], [1.89, 3.91, 1.94], [10.39, 4.68, 4.58], [7.59, 1.9, 8.55], [3.94, 8.53, 6.66], [5.66, 7.58, 3.57], [4.13, 5.64, 6.25], [2.77, 6.22, 2.7]], "Si": [[9.75, 4.03, 8.2], [1.94, 5.11, 8.6], [7.36, 5.5, 7.13], [8.41, 8.44, 5.46], [1.17, 2.53, 1.98]], "Ti": [[5.8, 1.92, 4.71], [6.54, 5.83, 9.89], [4.47, 6.68, 2.34], [5.18, 9.39, 3.08], [8.95, 1.55, 6.91], [6.08, 4.1, 2.03], [6.82, 8.62, 8.4]]}}, "density": {"method": "The volume that VASP's r²SCAN+rVV10 gave after the learned potential's quench.", "known_error": "It was 4% from the measured density (root mean square) in 45 oxide glasses and dense films.", "g_per_cm3": 3.16}, "thermal_conductivity": {"method": "Calculated by the harmonic theory of Allen and Feldman, in r²SCAN+rVV10 without spin, by our plane-wave PAW DFT code. That relaxed the cell's atoms again at its volume, to 0.003 eV/Å, and found its force constants by perturbation theory, at 500 eV and Γ. They were interpolated to 4×4×4 wavevectors, with the long-ranged forces of the Born charges. A mode's diffusivity sums its couplings to the others by the heat flux, and we gave that sum's delta function a Gaussian's standard deviation of 1.4 meV, which is four spacings of the lower half of the modes. The modes have Bose–Einstein statistics, and the structure is frozen at every temperature. Anharmonicity, the long free paths of sound waves, any electrons' heat and a film's interfaces are left out.", "known_error": "It usually reads low, and it failed its check on films. For about 55 bulk oxide glasses at room temperature, it gave a median 0.8 of the measured value, and 0.65 to 1.1 for eight in ten. About a quarter of those were measured as diffusivities, which we multiplied by our own heat capacities. For 19 oxide and nitride films the median was 0.8 too, but that range was 0.5 to 1.6, and it predicted the changes between one laboratory's films no better than assuming none. In–Zn and In–Ga–Zn oxides read 0.45 to 0.75, and no oxide of Hf or Zr could be checked. Other temperatures are nearly unchecked, and the cold values can be much lower still, as Si₃N₄'s was at 100 K.", "at_300_k_w_per_m_k": 1.31, "along_x_y_and_z_at_300_k_w_per_m_k": [1.26, 1.34, 1.31], "by_temperature_w_per_m_k": {"100 K": 0.519, "150 K": 0.809, "200 K": 1.03, "250 K": 1.19, "300 K": 1.31, "400 K": 1.46, "500 K": 1.54, "600 K": 1.6}}, "dielectric_response": {"method": "Perturbation theory in r²SCAN+rVV10 by our DFT code, on a shifted 2×2×2 mesh, with the ions' part from the harmonic modes at Γ. One soft mode can dominate that part in a cell.", "known_error": "These weren't themselves checked against measurements. In 356 oxide cells both constants were a median 2% above those of a method in VASP, whose static constant erred by about 25% against measured oxides. That one was 1.6 to 1.8 times too high for five of nine films with much La or Zr, and only 0.4 to 0.6 of the four highest measured constants, those of Nb₂O₅, SrTa₂O₆, LaLuO₃ and a bismuth borate.", "electronic_dielectric_constant": 3.13, "static_dielectric_constant": 9.86, "mean_born_charges_e": {"Al": 2.87, "O": -1.91, "Si": 3.32, "Ti": 4.18}}, "run_times": ["r²SCAN+rVV10 relaxation, perturbation theory with a field and Allen–Feldman sums in our DFT code (101 atoms): 359 s on 16 vCPUs (AMD EPYC)."]}